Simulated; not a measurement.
{"formula": "Zr2Ga3", "space_group": "Fdd2", "property": "dilute substitutional solute", "of": {"solute": "Bi"}, "method": {"name": "r²SCAN supercell, relaxed in a fixed cell and corrected for its strain", "program": "dft", "known_error": "In pure non-magnetic metals, plain r²SCAN missed 22 measured heats of solution by 0.13 eV on average and up to 0.5, 32 changes of volume by 0.6 Å³ and up to 3.8, with transition metals' the worst, and 18 bindings with a vacancy by 0.07 eV and up to 0.2, and all three heats at saturation were 0.3 to 0.7 eV too high; no compound was checked."}, "notes": ["One atom of Bi took the place of one of Ga or Zr in a supercell of 60 atoms that repeats every 9.5 Å, and the atoms were relaxed in the fixed cell. Each of three unlike sites was calculated.", "An element's sites are numbered in the order in which the structure lists them."], "values": {"replaces": "Ga", "site": ["Ga", "16b", 0.0703, 0.1169, 0.5093], "heat_of_solution_from_its_element_eV": 0.8, "chemical_potential_of_the_replaced_atom_for_that_heat_from_its_element_eV": -0.53, "heat_of_solution_at_saturation_eV": 0.87, "change_of_volume_Å3_per_solute_atom": 11.7}, "structure": {"cell": {"a": 9.459, "b": 13.804, "c": 5.497}, "sites": [["Zr", "16b", 0.0714, 0.198, 0], ["Ga", "8a", 0, 0, 0.1412], ["Ga", "16b", 0.0703, 0.1169, 0.5093]], "relaxed_in": "r²SCAN", "starting_structure": "a calculated one from the Materials Project"}, "ground_state": {"method": "r²SCAN", "program": "dft", "energy_above_hull_meV_per_atom": 0, "magnetic_order": "none"}, "notes_on_the_results": {"notes": ["Its heat of solution on Ga2 is 0.80 eV, counted from rhombohedral Bi (space group R-3m). That is for the growth of the host that favours the solute most, with a chemical potential, counted from the element at 0 K, of −0.53 eV for Ga, in equilibrium with solid ZrGa from the Materials Project. The heat would be 1.16 eV on Ga1 and 2.34 eV on Zr, in the growth that favours each. So those differences needn't be site preferences. The Bi prefers the site of Ga2 to that of Zr by 1.63 eV where the host is grown poorest in Ga, and the site of Ga2 to that of Zr by 1.48 eV where it is poorest in Zr. At saturation the heat on Ga2 is 0.87 eV, with chemical potentials, counted from the elements at 0 K, of −0.07 eV for Bi and −0.53 eV for Ga, in equilibrium with solid ZrGa from the Materials Project and solid ZrBi₂ from the Materials Project. The higher the heat at saturation, the less dissolves.", "With the Bi on Ga2, relaxing moves the nearest atoms: 4 Ga by 0.12 to 0.23 Å outwards; 6 Zr by up to 0.11 Å outwards. The Bi ends 0.06 Å off the site, and as nearest neighbours has 4 Ga at 2.79 to 2.90 Å and 6 Zr at 2.91 to 3.07 Å. By the cell's stress and the host's bulk modulus, each atom of Bi would swell the crystal by 11.7 Å³, or 65% of a mean atom's volume. For the fixed cell's strain, 0.03 eV has been taken off its energy there. For a large misfit, larger cells changed the heats by up to 0.2 eV in our three tests, and may change them by more. This state has no moments, and no run started with one on the solute.", "On Ga1 the Bi would change the volume by +11.3 Å³, and has 4 Ga at 2.78 to 2.84 Å and 6 Zr at 2.94 to 3.18 Å. On Zr it would change the volume by +10.4 Å³, and has 9 Ga at 2.93 to 3.32 Å and 4 Zr at 3.33 to 3.46 Å.", "No site between the atoms was calculated. Each cell was relaxed again after the Bi had been pushed 0.3 Å off its place, so that no symmetry could hold it. That gained no more than 0.02 eV. A lower form may still have been missed. Zero-point motion and the entropy of vibrations are left out."]}, "run_times": {"this_property": ["Choice of a supercell: 3 s on 16 vCPUs (AMD EPYC).", "r²SCAN single point, 9 runs: from 13 s (10 atoms, 864 k-points) to 5.8 min (60 atoms, 144 k-points) on 16 vCPUs (AMD EPYC), summing to 22 min.", "r²SCAN relaxation in a fixed cell, 9 runs (60 atoms, 3×3×3 k-mesh): from 76 s (4 steps) to 2.4 min (6 steps) on 16 vCPUs (AMD EPYC), summing to 16 min.", "Together these used 10 vCPU-hours.", "Its runs, timed or not, include those on the perfect crystal, but not any shared ones behind its elements' energies and its competing phases."]}}